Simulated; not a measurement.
{"reaction": "[Y(NEt2)3]2 → 2 Y(NEt2)3", "what": "Splitting the dimer of tris(diethylamido)yttrium, in the gas", "ligands": {"NEt2": "diethylamido"}, "about": "Each species is calculated as one uncharged molecule in vacuum, in its lowest form found, whatever its form in a real solid, liquid or vapour. Molecules are chosen to fill series, and some have never been made.", "series": ["Splitting the dimer of M(NEt2)3, in the gas", "Splitting the dimer of YZ3, in the gas"], "method": {"program": "The DFT code, in Gaussian basis sets, with all electrons and scalar relativity (X2C).", "structures": "Shapes, conformers and spins were searched with the learned potential OrbMol-v2. The lowest few of each spin were then relaxed in PBE0-D3(BJ), which also gave the harmonic vibrations. That used x2c-TZVPPall on C and H, and the energies' basis on other atoms.", "energies": "Single points on those structures, each with a search for lower electronic states, in x2c-TZVPPall (quadruple zeta from K on) with added diffuse functions, and with no counterpoise correction. Open shells are unrestricted, and so is a singlet where that lowers it. Each species has the spin that is lowest in ωB97M-V, which is the main method. ωB97M(2) is a double hybrid.", "thermal_terms": "An ideal gas at 1 bar, of rigid rotors with PBE0-D3(BJ)'s unscaled harmonic vibrations. The entropy of modes under about 100 cm⁻¹ is damped by Grimme's formula. Only one conformer counts, so entropies and free energies of floppy molecules are rough. All the methods share these terms, and the spin–orbit shift.", "charges_and_bond_orders": "Intrinsic charges and spin populations come from the DFT code's own form of intrinsic atomic orbitals, and bond orders are Wiberg–Mayer indices in similar orbitals.", "spin_orbit_coupling": "Its shift is that of self-consistent two-component PBE0, in a triple-zeta basis with spin–orbit core potentials on heavy atoms. A light degenerate radical has its first-order lowering instead, and a free F, Cl or Br atom has its hydride's shift plus that lowering (an atom's from the DFT code's built-in PBE atom)."}, "check_against_measurements": "This reaction counts as unchecked, as the check had too few cases like it. On 20 measured enthalpies of splitting dimers (halides of Li, Na, K, Al, Ga, In, Sn and Fe, and Al2Me6), ωB97M-V is off by a mean of 5 kJ/mol (3.1%), and passes the marks that were set beforehand.", "check_of_the_search": "Of 139 random reactions that were searched again, with 2.5 times the effort and other random starts, 0 of 263 species and 2 of 32 saddles came out over 4 kJ/mol lower. The largest fall in a barrier was 41 kJ/mol (13%). The reaction enthalpies moved by a mean of 0.1 kJ/mol (0.04%). That leaves out 1 whose repeat hadn't ended.", "products_less_reactants": {"enthalpy_at_298_K_kJ_per_mol": {"ωB97M-V": 222.0, "PBE0-D3(BJ)": 215.9, "r²SCAN-D4": 200.9, "ωB97M(2)": 221.6}, "agreement": "The 4 values agree on its sign. They span 21 kJ/mol, or 9% of ωB97M-V's.", "its_parts_kJ_per_mol": {"ωB97M-V electronic energy": 237.4, "spin–orbit shift": 0.0, "PBE0-D3(BJ) zero-point energy": -14.9, "heating to 298 K": -0.5}, "PBE0-D3(BJ)_entropy_at_298_K_J_per_mol_K": 214, "ωB97M-V_Gibbs_energy_at_1_bar_kJ_per_mol": {"298 K": 158, "500 K": 114, "700 K": 71}, "D3(BJ)_dispersion's_part_of_PBE0's_value_kJ_per_mol": 68.4}, "ceilings_on_the_rate": {"method": "A rough ceiling, as no path was searched: the equilibrium constant, times the rate at which the two products would rejoin if every collision of hard spheres 5 Å across did so, and at most kT/h. A barrier to rejoining, a change of spin or the need to line up makes the real rate lower, perhaps by powers of ten. It's the forward rate alone, in the high-pressure limit, so a small molecule at a reactor's pressure can be far slower, and a surface far faster. The rates aren't checked against measurements, and an error of 10 kJ/mol changes one 8-fold at 300 °C. The methods share their entropies, whose error can be tenfold too, and isn't in the spread.", "200 °C": {"log10_of_the_rate_per_s": {"ωB97M-V": -4.0, "PBE0-D3(BJ)": -3.4, "r²SCAN-D4": -1.7, "ωB97M(2)": -4.0}, "spread_across_methods_in_powers_of_ten": 2.3, "in_ωB97M-V": {"set_by": "the products' parting", "ΔH_kJ_per_mol": 219, "log10_of_the_prefactor_of_exp(−ΔH/RT)_per_s": 20.1}}, "300 °C": {"log10_of_the_rate_per_s": {"ωB97M-V": 0.2, "PBE0-D3(BJ)": 0.8, "r²SCAN-D4": 2.1, "ωB97M(2)": 0.2}, "spread_across_methods_in_powers_of_ten": 1.9, "in_ωB97M-V": {"set_by": "the products' parting", "ΔH_kJ_per_mol": 217, "log10_of_the_prefactor_of_exp(−ΔH/RT)_per_s": 20.0}}, "400 °C": {"log10_of_the_rate_per_s": {"ωB97M-V": 3.2, "PBE0-D3(BJ)": 3.6, "r²SCAN-D4": 4.8, "ωB97M(2)": 3.2}, "spread_across_methods_in_powers_of_ten": 1.6, "in_ωB97M-V": {"set_by": "the products' parting", "ΔH_kJ_per_mol": 216, "log10_of_the_prefactor_of_exp(−ΔH/RT)_per_s": 19.9}}}, "species": [{"species": "[Y(NEt2)3]2", "name": "tris(diethylamido)yttrium dimer", "formula": "C24H60N6Y2", "spin": "singlet", "starts_relaxed": {"by the learned potential": 144, "by DFT, until clearly higher": 3}, "in_PBE0-D3(BJ)": {"bonds_to_the_centre": [{"ligand": "NEt2", "count": 3, "distances_Å": {"Y–N": 2.174}, "bond_order": 0.82, "relaxed_force_constant_N_per_m": 199, "ligand's_intrinsic_charge_e": -0.41}, {"ligand": "NEt2", "count": 2, "binds": "bridging", "distances_Å": {"Y–N": [2.385, 2.395]}, "sum_of_those_bonds'_orders": 0.93, "ligand's_intrinsic_charge_e": -0.39}, {"ligand": "NEt2", "count": 1, "distances_Å": {"Y–N": 2.161}, "bond_order": 0.88, "relaxed_force_constant_N_per_m": 210, "ligand's_intrinsic_charge_e": -0.41}], "angles_degrees": {"N–Y–N": [84, 108, 114, 117]}, "distance_between_the_centres_Å": 3.534, "bond_order_between_the_centres": 0.03, "centre's_charge_e": {"intrinsic": 1.2, "Bader": 2.1}, "dipole_moment_D": 0.8, "highest_filled_level_eV": -5.3, "orbital_gap_eV": 4.98, "zero_point_energy_kJ_per_mol": 2174.5, "entropy_at_298_K_J_per_mol_K": 1117, "strongest_harmonic_infrared_bands_[cm⁻¹,km/mol]": [[2906, 217], [2921, 369], [2948, 394], [3112, 232], [3121, 228]], "atoms_Å": "Y 0.000 0.000 0.000; C -1.355 1.951 1.928; C -0.380 1.227 2.843; N 0.387 0.241 2.126; C 1.149 -0.617 2.996; C 2.281 0.066 3.757; H -0.829 2.481 1.125; H -2.078 1.262 1.477; H -1.924 2.707 2.471; H -0.953 0.755 3.662; H 0.257 1.984 3.329; H 1.580 -1.434 2.402; H 0.486 -1.107 3.731; H 1.899 0.827 4.440; H 2.841 -0.659 4.352; H 2.975 0.552 3.068; C 0.329 -3.487 -1.136; C 1.024 -2.424 -1.975; N 1.583 -1.292 -1.231; C 2.667 -1.739 -0.358; C 3.488 -0.583 0.180; H -0.071 -4.274 -1.779; H 1.015 -3.956 -0.430; H -0.508 -3.051 -0.584; H 0.301 -2.040 -2.705; H 1.816 -2.913 -2.567; H 3.331 -2.427 -0.905; H 2.292 -2.330 0.491; H 2.870 0.125 0.742; H 4.256 -0.942 0.867; H 3.991 -0.039 -0.627; C 4.397 -1.336 -3.750; C 5.077 0.014 -3.596; N 4.160 1.013 -3.114; C 4.755 2.323 -3.036; C 5.719 2.525 -1.872; H 4.030 -1.707 -2.785; H 5.087 -2.090 -4.129; H 3.557 -1.291 -4.453; H 5.498 0.308 -4.574; H 5.946 -0.117 -2.929; H 3.961 3.077 -2.958; H 5.284 2.559 -3.975; H 6.556 1.827 -1.922; H 5.211 2.366 -0.917; H 6.132 3.537 -1.873; Y 2.081 0.426 -2.824; C -2.528 -1.776 1.732; C -3.036 -1.303 0.383; N -1.984 -0.766 -0.441; C -2.424 -0.463 -1.780; C -2.814 -1.657 -2.647; H -3.348 -2.158 2.343; H -2.036 -0.973 2.284; H -1.800 -2.582 1.608; H -3.836 -0.555 0.538; H -3.531 -2.155 -0.106; H -1.612 0.067 -2.308; H -3.267 0.252 -1.776; H -3.055 -1.333 -3.662; H -1.999 -2.381 -2.701; H -3.690 -2.170 -2.249; C -0.194 -1.721 -5.692; C -0.123 -0.373 -4.984; N 1.207 0.146 -4.781; C 1.914 0.478 -5.999; C 1.323 1.646 -6.781; H 0.411 -2.463 -5.166; H 0.176 -1.656 -6.717; H -1.224 -2.083 -5.736; H -0.602 -0.485 -4.002; H -0.769 0.340 -5.523; H 2.945 0.736 -5.730; H 1.994 -0.389 -6.673; H 0.311 1.432 -7.130; H 1.932 1.871 -7.660; H 1.280 2.542 -6.157; C -0.282 3.149 -3.174; C -0.354 2.622 -1.749; N 0.787 1.794 -1.354; C 1.915 2.626 -0.923; C 1.839 3.172 0.495; H -0.246 2.326 -3.892; H 0.611 3.761 -3.323; H -1.149 3.772 -3.408; H -1.282 2.045 -1.644; H -0.469 3.469 -1.059; H 2.059 3.468 -1.614; H 2.848 2.043 -0.989; H 2.736 3.749 0.727; H 1.749 2.362 1.223; H 0.981 3.837 0.618"}}, {"species": "Y(NEt2)3", "name": "tris(diethylamido)yttrium", "formula": "C12H30N3Y", "spin": "singlet", "starts_relaxed": {"by the learned potential": 64, "by DFT, until clearly higher": 2}, "in_PBE0-D3(BJ)": {"bonds_to_the_centre": [{"ligand": "NEt2", "count": 3, "distances_Å": {"Y–N": 2.173}, "bond_order": 0.83, "relaxed_force_constant_N_per_m": 200, "ligand's_intrinsic_charge_e": -0.39}], "angles_degrees": {"N–Y–N": [114]}, "centre's_charge_e": {"intrinsic": 1.18, "Bader": 2.09}, "dipole_moment_D": 3.32, "highest_filled_level_eV": -5.07, "orbital_gap_eV": 4.34, "zero_point_energy_kJ_per_mol": 1079.8, "entropy_at_298_K_J_per_mol_K": 665, "strongest_harmonic_infrared_bands_[cm⁻¹,km/mol]": [[1198, 285], [1221, 253], [2920, 1116], [2967, 138], [3124, 171]], "atoms_Å": "Y 0.000 0.000 0.000; C 0.693 -0.751 2.752; C -0.566 0.071 2.994; N -1.183 0.474 1.760; C -2.424 1.158 1.987; C -3.060 1.639 0.698; H 0.462 -1.676 2.200; H 1.459 -0.178 2.210; H 1.155 -1.070 3.686; H -1.259 -0.532 3.608; H -0.297 0.940 3.623; H -2.271 2.027 2.652; H -3.141 0.509 2.521; H -4.013 2.134 0.892; H -2.411 2.356 0.187; H -3.238 0.808 0.011; C 1.026 3.254 0.933; C 2.134 2.564 0.164; N 1.776 1.231 -0.229; C 2.815 0.609 -1.003; C 2.482 -0.841 -1.326; H 0.751 2.687 1.826; H 0.128 3.355 0.318; H 1.329 4.256 1.245; H 2.385 3.176 -0.722; H 3.051 2.560 0.781; H 3.780 0.630 -0.465; H 2.997 1.144 -1.953; H 1.569 -0.927 -1.932; H 2.375 -1.438 -0.407; H 3.275 -1.320 -1.901; C -0.587 1.897 -2.927; C -1.383 0.608 -2.979; N -1.171 -0.209 -1.818; C -1.973 -1.402 -1.856; C -1.669 -2.321 -0.681; H -0.889 2.508 -2.071; H -0.742 2.490 -3.830; H 0.483 1.698 -2.827; H -1.118 0.059 -3.901; H -2.454 0.857 -3.088; H -1.803 -1.967 -2.790; H -3.055 -1.172 -1.846; H -2.264 -3.233 -0.716; H -1.894 -1.843 0.283; H -0.617 -2.648 -0.696"}}], "notes_on_the_results": {"remarks": ["The dimer is bridged by 2 NEt2."]}, "run_times": ["search over shapes, conformers and spins, with the learned potential OrbMol-v2, 2 runs (46 to 92 atoms): 1,178 to 6,114 s each on 4 vCPUs (AMD EPYC).", "PBE0-D3(BJ) relaxations and vibrations, in the DFT code (92 atoms): 218 s on one H200.", "single points in four functionals, with PBE0's charges and bond orders, in the DFT code (92 atoms): 79 s on one H200.", "PBE0-D3(BJ) relaxations and vibrations, in the DFT code (46 atoms): 730 s on 16 vCPUs (AMD EPYC).", "single points in four functionals, with PBE0's charges and bond orders, in the DFT code (46 atoms): 329 s on 16 vCPUs (AMD EPYC).", "PBE0 single points without and with spin–orbit coupling, in the DFT code (92 atoms): 143 s on 32 vCPUs (Intel Xeon).", "PBE0 single points without and with spin–orbit coupling, in the DFT code (46 atoms): 53 s on 16 vCPUs (AMD EPYC)."]}